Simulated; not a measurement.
{"formula": "NiRuGaAl", "space_group": "F-43m", "property": "Mössbauer parameters", "of": {"nucleus": "99Ru"}, "method": {"name": "r²SCAN", "program": "dft", "known_error": "In our tests its isomer shifts missed 11 measured ones by 0.06 mm/s on average, of a range of 1.9."}, "notes": ["The parameters are for atoms at rest. Velocities are for the γ ray of 89.4 keV.", "The isomer shift is against Ru metal, from the density at the nucleus by a straight line that is fitted to the measured shifts of 11 sites. Four of those are complex ions, which we calculated in salts of our own choice."], "caution": "The crystal's structure or ground state is in some doubt; see the notes after the results.", "values": {"sites": {"Ru": {"isomer_shift_mm_per_s": -0.44, "quadrupole_coupling_mm_per_s": 0}}}, "structure": {"cell": {"a": 5.867}, "sites": [["Ni", "4a", 0, 0, 0], ["Ru", "4b", 0.5, 0.5, 0.5], ["Ga", "4c", 0.25, 0.25, 0.25], ["Al", "4d", 0.75, 0.75, 0.75]], "relaxed_in": "r²SCAN", "starting_structure": "a calculated one from the Alexandria database"}, "ground_state": {"method": "r²SCAN", "program": "dft", "energy_above_hull_meV_per_atom": 56, "magnetic_order": "none"}, "notes_on_the_results": {"notes": ["By Löwdin's projections, Ru's d orbitals hold 7.73 electrons. These counts move charge from anions to cations, so they compare only between sites with like neighbours, and to about 0.03 electron.", "The remaining notes are on the crystal's structure and ground state.", "Another structure of this formula, one from Alexandria in space group Pmmm, lies 54 meV per atom below the crystal."]}, "run_times": {"this_property": ["r²SCAN single point with electric field gradients, 2 runs (4 atoms): 34 s (20×20×20 k-mesh) and 68 s (27×27×27 k-mesh) on 4 vCPUs (Intel Xeon).", "r²SCAN single point (4 atoms, 16×16×16 k-mesh): 27 s on 4 vCPUs (Intel Xeon).", "Together these used 8.6 vCPU-minutes."]}}